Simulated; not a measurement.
{"formula": "PdCrSbO6", "space_group": "P4_2nm", "property": "Bader charges", "method": {"name": "r²SCAN+U (U = 1 eV on Cr), with Bader's analysis of the density", "program": "our DFT code", "known_error": "In our tests on over 100 crystals, our DFT code's and VASP's mean charges of an element differed by 0.01 e in the median, and by about 0.3 e at most, in perchlorates, where our DFT code's match a calculation with all the electrons."}, "notes": ["A Bader charge is not an oxidation state: in a salt it's usually smaller, and in an alloy it also counts how the atoms share the space.", "Our own script averages the atoms' charges, and gives any maximum of the density on a bond between two like atoms of a non-metal or metalloid to those atoms.", "The values leave out spin–orbit coupling.", "The remaining notes are on the crystal's structure and ground state.", "In our tests on oxides, the gap in r²SCAN with a U missed measured ones by 0.5 eV on average, and was about as often too wide as too narrow.", "r²SCAN+U can choose the wrong magnetic order, or give one to a crystal that really has none."], "values": {"mean_charges_e": {"Pd": 1.6, "Cr": 1.95, "Sb": 3.09, "O": -1.11}, "mean_basin_volumes_Å3": {"Pd": 10.8, "Cr": 7.6, "Sb": 9.0, "O": 11.5}}, "structure": {"cell": {"a": 4.572, "c": 9.241}, "sites": [["Pd", "2a", 0, 0, 0], ["Cr", "2a", 0, 0, 0.333], ["Sb", "2a", 0, 0, 0.6658], ["O", "4c", 0.1925, 0.1925, 0.1689], ["O", "4c", 0.1924, 0.1924, 0.4993], ["O", "4c", 0.1946, 0.1946, 0.8315]], "relaxed_in": "r²SCAN+U (U = 1 eV on Cr)", "starting_structure": "a calculated one from the Alexandria database"}, "ground_state": {"method": "r²SCAN+U", "program": "our DFT code", "energy_above_hull_meV_per_atom": 7, "magnetic_order": "antiferromagnetic"}, "run_times": {"this_property": ["Our DFT code, r²SCAN+U single point with Bader charges (36 atoms, 100 k-points, spin-polarised): 43 s on 16 vCPUs (AMD EPYC)."]}}